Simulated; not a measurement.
{"formula": "CdP4", "space_group": "P2_1/c", "property": "point defect", "of": {"defect": "Ge on P's site", "site": ["P", "4e", 0.3995, 0.602, 0.1003]}, "method": {"name": "HSE06 supercell at one k-point, with the atoms held where r²SCAN left them after a search in PBEsol, and corrected for its size", "program": "VASP 6.6.1, with our DFT code for the band gap and the permittivities, and pydefect 0.10.1 for the correction"}, "notes": ["Charges from +1 to −1 were calculated, in a supercell of 50 atoms whose images lie 10.0 Å apart. There, at one mean-value k-point, away from Γ, VASP relaxed nine defect structures with PBEsol, and then, with r²SCAN, the best at each charge that the defect held. A relaxation stops, often at its first step in the second functional, once it is predicted to gain under 4 meV more in the first or 8 meV in the second, and that gain is counted. One that runs out of steps may have up to 50 meV left. The size correction (after Kumagai and Oba) uses a static permittivity of 16 to 26 by axis. Of two sites it is on the one that is lowest at a charge of −1, by 0.33 eV in PBEsol. Its other charges were started only there, and on another site its levels may differ.", "Only the nearest neighbours are listed, so longer bonds may be left out.", "A shallow level's depth isn't the hybrid's own, since the model takes its mass and permittivity from the study in r²SCAN."], "caution": "Some of these results are doubtful; see the notes after them.", "values": {"host_band_gap_eV": 1.03, "stable_charges": [0, -1], "transition_levels": [{"charges": "0/-1", "above_valence_band_eV": 0.0, "below_conduction_band_eV": 1.03, "kind": "shallow acceptor"}]}, "structure": {"cell": {"a": 5.289, "b": 5.176, "c": 7.66, "beta": 99.41}, "sites": [["Cd", "2a", 0, 0, 0], ["P", "4e", 0.2623, 0.2104, 0.7519], ["P", "4e", 0.3995, 0.602, 0.1003]], "relaxed_in": "r²SCAN", "starting_structure": "a measured one from the Crystallography Open Database"}, "ground_state": {"method": "r²SCAN", "program": "our DFT code", "energy_above_hull_meV_per_atom": 0, "magnetic_order": "none"}, "repeats": [{"of": "the study of a defect in HSE06", "report": ["Our DFT code repeated one HSE06 run for each charge that counts, on the structure that was picked from VASP's runs, with its own PAW files. Counting from the valence-band top, it has (0/−1) shallow, under 0.01 eV from the valence-band top by a hydrogen-like model (shallow, under 0.01 eV from the valence-band top by a hydrogen-like model). VASP's values are in brackets. Any hydrogen-like estimate comes from our DFT code's own mass. The gap, the step from the supercell's k-point to the true valence-band top and the permittivity weren't repeated. Our DFT code's orbitals weren't examined, so VASP's runs decide which states count. A shallow level is a hydrogen-like estimate, and the search for a deeper state wasn't repeated.", "VASP finds no donor level, and the states that our DFT code repeated give none.", "The repeat doesn't remove any doubt that the notes give."], "run_times": {"this_calculation": ["Our DFT code, HSE06 single point, 2 runs (50 atoms, 1 k-point): 30 s (charged cell) and 33 s on 16 vCPUs (AMD EPYC).", "pydefect, finite-size charge corrections: 2 s on 4 vCPUs (AMD EPYC).", "Our DFT code, r²SCAN single point with band energies (10 atoms, 90 k-points, bands at 26 k-points): 13 s on 4 vCPUs (AMD EPYC).", "Together these used 18 vCPU-minutes."]}}], "notes_on_the_results": {"notes": ["VASP then ran HSE06 on two of the defect's structures and on the perfect cell, with the atoms held. Those are the states that were stable in r²SCAN or might become so, and the hybrid hasn't tested any other charge. The valence-band top is the perfect cell's highest level, moved by r²SCAN's step from its k-point to the true top, and the gap of 1.0 eV is HSE06's by our DFT code.", "As the Fermi level rises through the gap, the defect's charge goes from 0 to −1. (0/−1) is shallow: no deeper state of its hole was found, and a hydrogen-like model with a calculated band mass of 0.25 free-electron masses binds it by under 0.01 eV. No positive state was found to be stable in the gap.", "Counting from the valence-band top, the study from r²SCAN's energies, in the same gap, has (0/−1) shallow, under 0.01 eV from the valence-band top by a hydrogen-like model.", "At a charge of −1, it has 3 P at 2.32 to 2.39 Å and 1 Cd at 2.72 Å, where P had 3 P at 2.18 to 2.27 Å.", "In HSE06 some of the charge is in a band at a charge of 0, so that state is left out.", "These further numbers aren't settled. A state at a charge of 0 isn't counted, since some of the charge is in a band. If it is counted, then by HSE06's own states, at 0 and −1, (0/−1) lies 0.05 eV inside the valence band. The energy of so spread a hole depends on the cell. At its one k-point, the perfect crystal's highest filled level lies 0.30 eV below the valence-band top, and the hole gains up to 0.13 eV by exchange with itself.", "The remaining notes are on the crystal's structure and ground state.", "At its size, the gap in r²SCAN is typically 20 to 40% too narrow, by our tests, and can be under half the real one."], "on_the_method": {"known_error": "Only two deep acceptors' levels were checked, which were 0.06 and 0.13 eV deeper than measured."}}, "run_times": {"this_property": ["Our DFT code, r²SCAN single point (10 atoms, 48 k-points): 8 s on 4 vCPUs (AMD EPYC).", "Our DFT code, HSE06 single point with band energies (10 atoms, 72 k-points, bands at 5 k-points): 91 s on 16 vCPUs (AMD EPYC).", "Our DFT code, r²SCAN single point with band energies (10 atoms, 90 k-points, bands at 4 k-points): 10 s on 4 vCPUs (AMD EPYC).", "Our DFT code, r²SCAN DFPT Γ-point phonons, permittivity and Born charges with their ground state (10 atoms, 120 k-points, 486-point k-mesh for the density and further k-points of its own for the field's response): 78 s on 16 vCPUs (AMD EPYC).", "Our DFT code, r²SCAN DFPT Γ-point phonons with their ground state (10 atoms, 420 k-points): 64 s on 16 vCPUs (AMD EPYC).", "pydefect, finite-size charge corrections, 9 runs: 2 to 3 s each on 4 vCPUs, summing to 20 s.", "Its runs, timed or not, include those on the perfect crystal, and the semilocal search for the defect's structures."]}}